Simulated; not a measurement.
{"formula": "Mg3(BO3)F3", "space_group": "P6_3/m", "property": "point defect", "of": {"defect": "N on O's site"}, "method": {"name": "r²SCAN supercell at one k-point, searched from several starting structures in PBEsol, corrected for its size, and set against HSE06's band edges", "program": "VASP 6.6.1, with our DFT code for the band edges and the permittivity, and pydefect 0.10.1 for the correction", "known_error": "Twenty-four acceptors' levels were 0.26 eV from measured ones on average, and mostly too deep; formation energies were 0.5 eV off for Schottky and Frenkel pairs, nearly all in halides, and a like calculation of neutral oxygen vacancies was 0.8 eV off."}, "notes": ["Charges from +3 to −1 were calculated, in a supercell of 120 atoms whose images lie 10.8 Å apart. There, at one mean-value k-point, away from Γ, VASP relaxed 14 defect structures with PBEsol, and then, with r²SCAN, the best at each charge that the defect held. A relaxation stops, often at its first step in the second functional, once it is predicted to gain under 4 meV more in the first or 8 meV in the second, and that gain is counted. One that runs out of steps may have up to 50 meV left. The size correction (after Kumagai and Oba) uses a static permittivity of 5.3 to 5.6 by axis.", "Only the nearest neighbours are listed, so longer bonds may be left out.", "The remaining notes are on the crystal's structure and ground state.", "The gap in r²SCAN is typically 20 to 30% too narrow, by our tests."], "caution": "Some of these results are doubtful; see the notes after them.", "structure": {"cell": {"a": 8.806, "c": 3.088}, "sites": [["Mg", "6h", 0.367, 0.0299, 0.25], ["B", "2c", "1/3", "2/3", 0.25], ["O", "6h", 0.1545, 0.6042, 0.25], ["F", "6h", 0.3, 0.2101, 0.25]], "relaxed_in": "r²SCAN", "starting_structure": "a calculated one from the Materials Project"}, "values": {"stable_charges": null, "transition_levels": null, "formation_energy_with_fermi_level_at_valence_band_top_eV": null, "formation_energy_with_fermi_level_in_mid_gap_eV": null}, "ground_state": {"method": "r²SCAN", "program": "our DFT code", "energy_above_hull_meV_per_atom": 0, "magnetic_order": "none"}, "notes_on_the_results": {"notes": ["The band edges are HSE06's, by our DFT code, 7.6 eV apart. Aligned by the mean electrostatic potential, HSE06's valence-band top lies 0.94 eV below r²SCAN's, and its conduction-band bottom 0.24 eV above r²SCAN's, whose gap is 6.41 eV with the supercell's settings. Unless it is said below, a deep level stays put while those edges move, so its depth changes by that edge's shift.", "The defect's levels aren't settled, since at a charge of +3 a run didn't finish or didn't settle.", "The study goes on without counting those runs of the defect, so none of the numbers below is settled. That leaves no calculated state at a charge of +3, though one there may be stable. It may lie far lower, so any formation energy below may be far too high, and any charge beyond those that were calculated is a guess. As the Fermi level rises through the gap, the defect's charge goes from +2 to +1, then 0, then −1. (+2/+1) lies 0.57 eV above the valence-band top and 7.02 eV below the conduction-band bottom. (+1/0) lies 0.90 eV above the valence-band top and 6.69 eV below the conduction-band bottom. (0/−1) lies 3.88 eV above the valence-band top and 3.71 eV below the conduction-band bottom. A missing state could only deepen the acceptor level.", "At a charge of −1, it has 1 B at 1.38 Å and 3 Mg at 2.04 Å, where O had 1 B at 1.38 Å and 3 Mg at 2.10 Å. At a charge of 0, with one unpaired electron and 76% of the atoms' spin on one N, it has 1 B at 1.41 Å and 3 Mg at 2.15 to 2.21 Å, where O had 1 B at 1.38 Å and 3 Mg at 2.10 Å. At a charge of +1, it has 1 B at 1.38 Å and 2 Mg at 2.22 Å, where O had 1 B at 1.38 Å and 3 Mg at 2.10 Å (of which 1 Mg is now 2.71 Å away), and lies 0.4 Å off the site. At a charge of +2, with one unpaired electron and 83% of the atoms' spin on one N and one O, it has 1 B at 1.42 Å and 1 O at 1.48 Å, where O had 1 B at 1.38 Å and 3 Mg at 2.10 Å (of which 3 Mg are now 2.37 to 2.76 Å away), and lies 0.5 Å off the site.", "Formation energy, not settled: 2.63 eV with the Fermi level in mid-gap (1.16 eV at the valence-band top and −1.09 eV at the conduction-band bottom), under the conditions of growth that favour the defect most, with chemical potentials, counted from the elements at 0 K, of −1.03 eV for N and −3.69 eV for O, in equilibrium with N₂ gas at 1000 K and 1 bar, solid MgF₂ from the Materials Project, solid BN from the Materials Project and solid MgO from the Materials Project. Where the energy is below zero, the defect would form until it had moved the Fermi level.", "At a charge of −1 the defect can capture a hole from the valence-band top, which frees 3.88 eV. Its luminescence isn't settled, since its levels aren't, so these numbers are only for information. The atoms then move, by 1.7 amu^½ Å in mass-weighted distance, and give 1.49 eV to phonons, so the emission peaks at 2.39 eV. Of that relaxation, 0.47 eV is the correction for the cell's size, mostly for the ions' polarisation beyond it. The motion and its forces are only those within the cell. By the forces that set off that motion, the phonons' mean energy is 88 meV, and so the Huang–Rhys factor is 17. That makes the band 0.85 eV wide at half its height in the cold, and 0.88 eV at 300 K. The two states' parabolas cross 0.96 eV up, which is the classical barrier to capture without light. Any error in HSE06's gap passes into these energies.", "At a charge of +3 at least one starting structure didn't settle, or rearranged the whole cell, and is left out."]}, "run_times": {"this_property": ["Our DFT code, r²SCAN single point (20 atoms, 72 k-points): 12 s on 4 vCPUs (Intel Xeon).", "Our DFT code, HSE06 single point with band energies (20 atoms, 54 k-points, bands at 1 k-point): 32 s on 16 vCPUs (AMD EPYC).", "Our DFT code, r²SCAN single point with band energies (20 atoms, 160 k-points, bands at 4 k-points): 13 s on 4 vCPUs (Intel Xeon).", "Our DFT code, r²SCAN DFPT Γ-point phonons, permittivity and Born charges with their ground state (20 atoms, 72 k-points, further k-points of its own for the field's response): 29 s on 16 vCPUs (AMD EPYC).", "pydefect, finite-size charge corrections, 12 runs: 2 to 3 s each on 4 vCPUs (AMD EPYC), summing to 29 s.", "Its runs, timed or not, include those on the perfect crystal, and any on an element, but not those behind its hull of competing phases."]}}